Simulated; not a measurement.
{"step": "SiH2N(C(CH3)(NCH3))(CH3)* → SiHN(C(CH3)(NCH3))(CH3)* + H*", "face": "IrSi(011)", "about": "Part of a network of reactions for the thermal atomic layer deposition of IrSi on itself. The slab was cut from the crystal at rev-vdW-DF2's lattice (a = 5.556, b = 3.295, c = 6.265 Å), and is 7.4 Å thick, with its lowest 50% of atoms held and Si outermost. In rev-vdW-DF2 it had the lowest surface energy, by only 1 to 3%, of 38 endings of 9 low-index faces that aren't polar, each in its smallest cell, at chemical potentials midway between those of the film's equilibria with its two neighbouring solids. In rev-vdW-DF2's tests of this slab with Cl, CO and an adatom, a finer k-mesh than the energies' moved an energy of adsorption by up to 0.03 eV (1.6%), and more held layers by 0.07 eV (4.1%), where the percentages are of those energies' mean size.", "method": "Plane-wave PAW DFT in our DFT code. rev-vdW-DF2 made the structures and vibrations, from starts that learned potentials proposed, and r²SCAN+rVV10, optB88-vdW and RPBE are single points on those structures. optB88-vdW is close kin to rev-vdW-DF2, so their agreement shows little, and RPBE has no dispersion, so it binds large fragments too weakly. A star marks what is adsorbed. Each fragment is alone in its cell on a clean face, where a film that grows is crowded and rough. Energies are electronic, with no zero-point energy unless they say so. The slab is Ir48Si48, with its lowest 48 atoms held, in a cell of 1.57 nm² by 25 Å, with a dipole correction. Its k-mesh is 2×2 shifted for structures and 2×2 shifted for energies, which are extrapolated from a Gaussian smearing of 0.2 eV. Each energy had a search for lower electronic states. rev-vdW-DF2's also tested for a magnet, and the other methods have spin only where it found one. Wavenumbers are with the slab held still, so by the reduced mass the stretch of a bond to one of its atoms is too low, by up to about half where that atom is much the lighter. Reactants and products are each at their lowest found, and apart, from runs that aren't among those timed here. Atoms count as bonded within 1.22 times the sum of their covalent radii plus 0.1 Å, and hollows of different stacking aren't told apart.", "search": "The learned potential PET-MAD began 18 scans and 40 guesses with the bonds half made, and refined the lowest, which it also tried at 24 other places. Another learned potential climbed from 32 copies of the lowest tops. DFT tried 1 of the lowest paths, and a lower one may exist. Moves between sites and conformers are taken to be faster than the step. One calculator jumped between all these structures, which is the likely cause of any warning on its trajectory's energy.", "known_errors": ["Against 15 barriers of small molecules on Ru, Rh, Ir and NiAl, derived from measurements (three are those of functionals that match molecular beams, one of them RPBE), the mean absolute error was 0.41 eV (46% of the mean size) in rev-vdW-DF2, 0.50 (55%) in r²SCAN+rVV10, 0.35 (39%) in optB88-vdW and 0.16 (18%) in RPBE. On average rev-vdW-DF2 put the 7 from the gas 0.56 eV (77%) too low, the 5 splittings on the surface 0.29 eV (31%) too low and the 3 recombinations 0.28 eV (22%) too high. In rev-vdW-DF2, 29 differences between them of over 0.2 eV (0.87 on average) were 58% off, and 86% had the right sign. So rev-vdW-DF2 missed our pass mark (0.2 eV and 25%, with differences under 50% off and 85% right in sign). RPBE met it. Trends between faces are barely tested. No measured case had a halogen, a precursor or a large ligand, or was on Mo or a silicide.", "A random 162 steps were searched again on PET-MAD alone, about three times as hard and from another seed. In rev-vdW-DF2 its top was over 0.1 eV lower (about 14% of a typical barrier) in 24, and that much higher in 11. Only 10 of the lower ones were converged saddles that lead to the products, and those were at most 0.5 eV lower.", "As a test of the program alone, VASP made r²SCAN+rVV10 single points on the same structures for 1099 steps of smaller fragments without spin. Its barriers differed from our DFT code's by a mean 0.004 eV (0.6% of their mean size), and by at most 0.03."], "outcome": "The top is a saddle that was converged on DFT's forces, with a negative curvature along its mode. DFT relaxations from its two sides gave the structures before and after it. Those could stop at 0.05 eV/Å, so either may be a shelf and no true minimum.", "top_above_the_reactants_eV": {"rev-vdW-DF2": 0.31, "r²SCAN+rVV10": 0.42, "optB88-vdW": 0.31, "RPBE": 0.29, "range": "0.13 eV, 39% of their mean size (0.11 eV without RPBE)"}, "reaction_energy_eV": {"rev-vdW-DF2": -0.44, "r²SCAN+rVV10": -0.52, "optB88-vdW": -0.41, "RPBE": -0.44, "range": "0.11 eV, 24% of their mean size (0.11 eV without RPBE)", "signs": "agree"}, "rates": {"about": "By transition-state theory, at kT/h over the highest in free energy of the top and the two sides, with no tunnelling, diffusion or count of equivalent paths. Where two fragments meet, a constant is per site, and is to be multiplied by both coverages. The adsorbate's atoms vibrate harmonically on a rigid slab, with imaginary modes and those under 50 cm⁻¹ raised to that, which understates the entropy of what is loosely bound.", "°C": [200, 300, 400], "forward": {"rev-vdW-DF2_zero_point_change_to_the_top_eV": -0.05, "rev-vdW-DF2_prefactor_over_the_top_at_300_°C_per_s": "1.2e+13", "log10_rate_constant_per_s": {"rev-vdW-DF2": [10.3, 10.8, 11.2], "r²SCAN+rVV10": [9.0, 9.8, 10.3], "optB88-vdW": [10.2, 10.8, 11.2], "RPBE": [10.4, 10.9, 11.3], "range": [1.4, 1.1, 1.0], "range_without_RPBE": [1.3, 1.0, 0.9]}}, "backward": {"rev-vdW-DF2_zero_point_change_to_the_top_eV": -0.05, "rev-vdW-DF2_prefactor_over_the_top_at_300_°C_per_s": "5.4e+12", "log10_rate_constant_per_s": {"rev-vdW-DF2": [5.2, 6.6, 7.5], "r²SCAN+rVV10": [3.1, 4.8, 6.0], "optB88-vdW": [5.5, 6.8, 7.7], "RPBE": [5.3, 6.6, 7.6], "range": [2.4, 2.0, 1.7], "range_without_RPBE": [2.4, 2.0, 1.7]}}}, "in_rev-vdW-DF2": {"apart": {"SiH2N(C(CH3)(NCH3))(CH3)*": "N to 1 Si; Si to 2 Ir; H to 1 Ir", "SiHN(C(CH3)(NCH3))(CH3)*": "N to 1 Si; Si to 2 Ir", "H*": "H to 1 Ir"}, "along_the_path": {"before": {"eV_against_the_top_on_the_structures_mesh": -0.2, "parting_Si16–H18_Å": 1.5, "bonded": "N to 1 Si; Si to 1 Ir"}, "top": {"eV_against_the_top_on_the_structures_mesh": 0.0, "parting_Si16–H18_Å": 2.29, "bonded": "N to 1 Si; Si to 2 Ir; H to 1 Ir"}, "after": {"eV_against_the_top_on_the_structures_mesh": 0.0, "parting_Si16–H18_Å": 2.46, "bonded": "N to 1 Si; Si to 2 Ir; H to 1 Ir"}}, "at_the_top": {"bonds_to_the_slab_Å": {"N5–Si(s)": [1.89], "Si16–Ir(s)": [2.32, 2.37], "H18–Ir(s)": [1.66]}, "own_bonds_Å": {"C1–N5": 1.48, "N5–C6": 1.35, "C6–C7": 1.5, "C6–N11": 1.34, "N11–C12": 1.47, "N11–Si16": 1.84, "Si16–H17": 1.5}, "bader_charge_e": 0.51, "bader_charges_e": {"C1": 0.29, "N5": -1.35, "C6": 1.01, "C7": 0.02, "N11": -1.4, "C12": 0.31, "Si16": 2.1}, "work_function_eV": {"clean": 4.95, "with_it": 3.71}, "d_band_centre_of_the_bonded_atoms_when_clean_eV": -2.11, "largest_move_of_a_slab_atom_Å": 0.53, "wavenumbers_cm-1": "46 60 69 92 102 136 173 189 224 241 257 300 315 325 366 386 407 466 516 556 568 657 809 839 966 997 1025 1087 1094 1114 1138 1157 1345 1362 1383 1410 1416 1436 1439 1445 1450 1461 1494 1879 2109 2917 2927 2941 2979 2999 3011 3014 3026 3100", "structure_Å": "C1 0.00 0.00 2.61; H2 -1.09 0.12 2.54; H3 0.45 0.81 2.01; H4 0.33 0.10 3.65; N5 0.46 -1.28 2.04; C6 0.31 -2.40 2.77; C7 -0.64 -2.45 3.93; H8 -1.01 -1.47 4.21; H9 -1.52 -3.05 3.62; H10 -0.19 -2.94 4.80; N11 0.97 -3.53 2.45; C12 0.63 -4.80 3.10; H13 -0.46 -4.95 3.16; H14 1.05 -5.62 2.51; H15 1.05 -4.85 4.12; Si16 2.31 -3.48 1.19; H17 3.20 -2.47 1.84; H18 3.00 -5.64 1.49; Si(s) 0.62 -1.17 0.15; Ir(s) 1.29 -3.36 -0.89; Ir(s) 3.31 -5.22 -0.08"}}, "doubts": ["Some of these results are doubtful; see the notes after them."], "notes_on_the_results": {"doubts": ["On a rigid slab the saddle has no imaginary mode, so its lowest one is left out of the rates."]}, "run_times": ["a search for a fragment's poses with the learned potential PET-MAD (114 atoms): 915 s on 16 vCPUs (Intel Xeon).", "a search for a step's saddles with the learned potential PET-MAD (114 atoms): 2,333 s on 16 vCPUs (Intel Xeon).", "rev-vdW-DF2 search for a saddle and its ends in our DFT code, with the learned potential PET-MAD choosing the steps, 2 runs (114 atoms): 556 to 582 s each on 16 vCPUs (AMD EPYC).", "rev-vdW-DF2 relaxation of a slab in our DFT code (96 atoms): 55 s on 16 vCPUs (AMD EPYC).", "rev-vdW-DF2 single point on a slab in our DFT code, with a search for lower electronic states, 3 runs (96 to 114 atoms): 29 to 901 s each on 16 vCPUs (AMD EPYC, Intel Xeon).", "r²SCAN+rVV10 single point on a slab in our DFT code, with a search for lower electronic states, 2 runs (96 to 114 atoms): 116 to 252 s each on 16 vCPUs (AMD EPYC).", "optB88-vdW single point on a slab in our DFT code, with a search for lower electronic states, 2 runs (96 to 114 atoms): 31 to 46 s each on 16 vCPUs (AMD EPYC).", "RPBE single point on a slab in our DFT code, with a search for lower electronic states, 2 runs (96 to 114 atoms): 21 to 66 s each on 16 vCPUs (AMD EPYC, Intel Xeon).", "searches for saddles and their ends with a learned potential, and not DFT (114 atoms): 24 s on one shared H100.", "rev-vdW-DF2 force constants of an adsorbate by finite differences in our DFT code, 3 runs (114 atoms): 729 to 1,836 s each on 16 vCPUs (AMD EPYC, Intel Xeon)."]}